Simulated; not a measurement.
{"formula": "HfPN3", "space_group": "C2/c", "property": "large polarons", "method": {"name": "r²SCAN, by Fröhlich's model and Feynman's solution of it, from the band masses, the Born charges and the vibrations at Γ", "program": "dft", "known_error": "In our tests on six simple semiconductors and halides, the electrons' coupling lay within 20% of the value that follows from measurements in five (listed by Devreese, arXiv:cond-mat/0004497) and was half of it in CuCl (whose measured phonon we took from memory), and holes, edges of d or f bands and compounds of Pb, Bi or Po weren't tested."}, "notes": ["Spin–orbit coupling is left out. Where an edge is made of the levels of Hf, other than s levels, it can change that carrier's mass severalfold, and the other values change with the mass.", "Masses are in electron masses, at the polar phonons' energy from each band edge, and α is the Fröhlich coupling. The model leaves out short-range forces, which can trap a carrier whatever its α.", "Here k is in the reciprocal vectors of the cell that is given.", "The remaining notes are on the crystal's structure and ground state.", "The gap in r²SCAN is typically 20 to 30% too narrow, by our tests."], "caution": "The crystal's structure or ground state is in some doubt; see the notes after the results.", "values": {"electron_frohlich_coupling": 1.44, "electron_polaron_binding_meV": 113, "electron_polaron_mass_m_e": 1.3, "hole_frohlich_coupling": 1.81, "hole_polaron_binding_meV": 145, "hole_polaron_mass_m_e": 2.2, "mean_longitudinal_polar_phonon_meV": 77}, "structure": {"cell": {"a": 9.774, "b": 8.764, "c": 5.234, "beta": 105.22}, "sites": [["Hf", "4e", 0, 0.1021, 0.25], ["Hf", "4e", 0, 0.6748, 0.25], ["P", "8f", 0.2095, 0.4068, 0.2553], ["N", "8f", 0.1202, 0.1048, 0.6546], ["N", "8f", 0.1282, 0.2561, 0.1327], ["N", "8f", 0.1428, 0.4677, 0.5044]], "relaxed_in": "r²SCAN", "starting_structure": "a guess, made by putting other elements into another crystal's structure, and relaxing or resizing it with learned potentials"}, "ground_state": {"method": "r²SCAN", "program": "dft", "energy_above_hull_meV_per_atom": 0, "magnetic_order": "none"}, "notes_on_the_results": {"notes": ["ε∞ is 6.23 and ε₀ is 19.2, and 1/ε∞ − 1/ε₀, as a mean over directions, is 0.108. The longitudinal polar modes that screen most lie between 33 and 143 meV. One mean stands for them only roughly.", "Electrons, at a point near k = (0.16, 0, −0.41): the conductivity mass is 0.93, and α uses ⟨√m⟩² = 0.92. Summed over the polar modes, α is 1.44, and with a mean phonon of 77 meV the length √(ħ/2mω) is 7.4 Å. The polaron is bound by 113 meV, and its mass is 1.3. With the band's anisotropy, the coupling adds to the polaron's mass, to first order, as α = 1.63 would in a round band. By direction and band, the masses run from about 0.46 to 2.2 or more, so one mass stands for them only roughly. Many carriers would lie further from the edge than the band was followed, so the conductivity mass and the polaron's mass are rough. At 0.42 Å⁻¹ from this edge the band is still within 0.05 eV of it, where even the heaviest fitted mass would put it 0.31 eV away. So the band is flatter along that way than the model takes it to be, or has another valley there, and these carriers' values are rough.", "Holes, at the zone-boundary point k = (1, 0, 0): the conductivity mass is 1.4, and α uses ⟨√m⟩² = 1.5. Summed over the polar modes, α is 1.81, and with a mean phonon of 78 meV the length √(ħ/2mω) is 5.7 Å. That is only a few atomic spacings, so the model's values are rough. The polaron is bound by 145 meV, and its mass is 2.2. With the band's anisotropy, the coupling adds to the polaron's mass, to first order, as α = 2.20 would in a round band. By direction and band, the masses run from about 0.69 to 4.0 or more, so one mass stands for them only roughly.", "Each band within 0.12 eV of an edge is calculated out to 0.4 Å⁻¹ from it, and interpolated smoothly between the calculated directions. The conductivity mass is from the carriers' mean squared speed in those bands, by Boltzmann's weights. Their kT is set to two fifths of the phonons' energy, so that a parabolic band's current would be carried at that energy.", "For the coupling and the range of masses, a band is taken as a parabola in each direction, which understates α and the polaron's mass where it flattens further out. Where it doesn't reach the phonons' energy, the parabola is fitted where it comes nearest to that, and is rough. In the coupling, a split-off band counts by its Boltzmann factor at 300 K, or is left out if it's over 0.04 eV away and flat in some direction. A polaron's mass is the conductivity mass times the factor that Feynman's whole solution gives for the ellipsoid that best fits its band.", "The remaining notes are on the crystal's structure and ground state.", "Started from a learned potential's guess instead, DFT relaxes the crystal into another form, with space group C2/c and 11.52 Å³ per atom, which is 8 meV per atom lower, and which the energy above the hull doesn't count."]}, "run_times": {"this_property": ["r²SCAN DFPT Γ-point phonons, permittivity and Born charges with their ground state (20 atoms, 48 k-points, further k-points of its own for the field's response): 88 s on 16 vCPUs (Intel Xeon).", "r²SCAN single point with band energies, 2 runs (20 atoms, 48 k-points): 19 s (bands at 105 k-points) and 23 s (bands at 197 k-points) on 16 vCPUs (Intel Xeon).", "r²SCAN single point with band energies, 4 runs (20 atoms, 48 k-points): from 15 s (bands at 1 k-point) to 21 s (bands at 15 k-points) on 4 vCPUs (Intel Xeon), summing to 74 s.", "Together these used 40 vCPU-minutes."]}}